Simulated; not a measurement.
{"formula": "Ca2RhCu3", "space_group": "R-3m", "property": "dilute substitutional solute", "of": {"solute": "Al"}, "method": {"name": "r²SCAN supercell, relaxed in a fixed cell and corrected for its strain", "program": "dft", "known_error": "In pure non-magnetic metals, plain r²SCAN missed 22 measured heats of solution by 0.13 eV on average and up to 0.5, 32 changes of volume by 0.6 Å³ and up to 3.8, with transition metals' the worst, and 18 bindings with a vacancy by 0.07 eV and up to 0.2, and all three heats at saturation were 0.3 to 0.7 eV too high; no compound was checked."}, "notes": ["One atom of Al took the place of one of Cu or Ca or Rh in a supercell of 48 atoms that repeats every 10.2 Å, and the atoms were relaxed in the fixed cell. Each of three unlike sites was calculated."], "values": {"replaces": "Cu", "heat_of_solution_from_its_element_eV": -0.74, "chemical_potential_of_the_replaced_atom_for_that_heat_from_its_element_eV": -0.16, "heat_of_solution_at_saturation_eV": 0.63, "change_of_volume_Å3_per_solute_atom": 5.7}, "structure": {"cell": {"a": 5.119, "c": 13.334}, "sites": [["Ca", "6c", 0, 0, 0.3741], ["Rh", "3a", 0, 0, 0], ["Cu", "9d", 0.5, 0, 0.5]], "relaxed_in": "r²SCAN", "starting_structure": "a calculated one from the Alexandria database"}, "ground_state": {"method": "r²SCAN", "program": "dft", "energy_above_hull_meV_per_atom": 0, "magnetic_order": "none"}, "notes_on_the_results": {"notes": ["Its heat of solution on Cu is −0.74 eV, counted from fcc Al (space group Fm-3m), so dissolving it gives off heat. That is for the growth of the host that favours the solute most, with a chemical potential, counted from the element at 0 K, of −0.16 eV for Cu, in equilibrium with solid Ca₅Rh₂ from Alexandria and solid CaRhCu from Alexandria. The heat would be −0.28 eV on Ca and −0.18 eV on Rh, in the growth that favours each. So those differences needn't be site preferences. The Al prefers the site of Cu to that of Ca by 0.66 eV where the host is grown poorest in Cu, the site of Cu to that of Ca by 0.37 eV where it is poorest in Ca, and the site of Cu to that of Rh by 0.52 eV where it is poorest in Rh. At saturation the heat on Cu is 0.63 eV, with chemical potentials, counted from the elements at 0 K, of −1.33 eV for Al and −0.12 eV for Cu, in equilibrium with solid RhAl from the Materials Project and solid CaCu from the Materials Project. The higher the heat at saturation, the less dissolves.", "With the Al on Cu, relaxing moves the nearest atoms: 4 Cu by 0.02 Å outwards; 2 Rh by 0.06 Å inwards; 4 Ca by 0.07 Å outwards. The Al stays on the site, and as nearest neighbours has 4 Cu at 2.57 Å, 2 Rh at 2.61 Å and 4 Ca at 3.13 Å. By the cell's stress and the host's bulk modulus, each atom of Al would swell the crystal by 5.7 Å³, or 34% of a mean atom's volume. This state has no moments, and no run started with one on the solute.", "On Ca the Al would change the volume by −10.5 Å³, and has 3 Rh at 2.80 Å, 4 Ca at 3.04 to 3.30 Å and 9 Cu at 3.07 Å. On Rh it would change the volume by +7.5 Å³, and has 6 Cu at 2.64 Å and 6 Ca at 3.10 Å.", "No site between the atoms was calculated. Each cell was relaxed again after the Al had been pushed 0.3 Å off its place, so that no symmetry could hold it. That gained no more than 0.02 eV. A lower form may still have been missed. Zero-point motion and the entropy of vibrations are left out."]}, "run_times": {"this_property": ["Choice of a supercell: 3 s on 16 vCPUs (AMD EPYC).", "r²SCAN single point, 3 runs (6 atoms, 12×12×12 k-mesh): 22 to 25 s each on 4 vCPUs (Intel Xeon), summing to 69 s.", "r²SCAN single point, 6 runs (48 atoms): from 22 s (25 k-points, spin-polarised) to 2.8 min (6×6×6 k-mesh) on 16 vCPUs, summing to 8.5 min.", "r²SCAN relaxation in a fixed cell, 9 runs (48 atoms, 25 k-points): from 18 s (4 steps) to 2.2 min (5 steps) on 16 vCPUs (Intel Xeon), summing to 9.4 min.", "Together these used 4.9 vCPU-hours.", "Its runs, timed or not, include those on the perfect crystal, but not any shared ones behind its elements' energies and its competing phases."]}}